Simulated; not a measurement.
{"formula": "Sc2FeZn6", "space_group": "C2/m", "property": "electric field gradients and quadrupole couplings", "method": {"name": "r²SCAN", "program": "dft", "known_error": "In our tests on 74 crystals, none a known magnet or with a U, 83 quadrupole couplings lay typically 10% from the measured ones, but small ones can be far off, and in four salts with nearly degenerate d orbitals Fe's Mössbauer splittings were mostly 1.6 to 3 times too large."}, "notes": ["The gradients are for atoms at rest. Vzz is the tensor's principal value of largest size. A coupling is the size of eQVzz/h, for the isotope's tabulated quadrupole moment Q (Stone, IAEA, INDC(NDS)-0833, 2021). A site's number counts its element's sites in the structure's order.", "The gradients are those of the magnetic state, whose order, uneven filling of the orbitals or slight distortion can give a site a gradient or an asymmetry that the structure's symmetry forbids. Where it makes a site's atoms differ, the largest is given. An NQR line leaves out the hyperfine field of that order, which would split it.", "The remaining notes are on the crystal's structure and ground state.", "r²SCAN puts the magnetic metals Cr, Fe and Co too low in energy beside many of their compounds, so one that has been made can seem unstable, most of all where that element is among its competing phases.", "r²SCAN can give a metal moments that are too large, or that the real one lacks, and can choose the wrong order."], "caution": "Some of these results are doubtful; see the notes after them.", "structure": {"cell": {"a": 9.081, "b": 5.593, "c": 5.639, "beta": 94.39}, "sites": [["Sc", "4i", 0.3322, 0, 0.135], ["Fe", "2a", 0, 0, 0], ["Zn", "4i", 0.1624, 0, 0.6791], ["Zn", "8j", 0.0957, 0.2705, 0.3318]], "relaxed_in": "r²SCAN", "starting_structure": "a calculated one from the Alexandria database"}, "values": {"sites": {"Sc": {"Vzz_1e21_V_per_m2": 2.01, "asymmetry": 0.31, "Vzz_axis": "at 75° to its shortest bond (to Zn)", "isotope": "45Sc", "quadrupole_coupling_size_MHz": 10.7, "highest_NQR_line_MHz": 2.27}, "Fe": {"Vzz_1e21_V_per_m2": -3.14, "asymmetry": 0.16}, "Zn1": {"Vzz_1e21_V_per_m2": 3.56, "asymmetry": 0.36, "isotope": "67Zn", "quadrupole_coupling_size_MHz": 10.5, "highest_NQR_line_MHz": 3.08}, "Zn2": {"Vzz_1e21_V_per_m2": 1.75, "asymmetry": 0.73, "isotope": "67Zn", "quadrupole_coupling_size_MHz": 5.16, "highest_NQR_line_MHz": 1.43}}}, "ground_state": {"method": "r²SCAN", "program": "dft", "energy_above_hull_meV_per_atom": 102, "magnetic_order": "antiferromagnetic"}, "notes_on_the_results": {"notes": ["At Fe, Zn1 and Zn2, a coarser mesh of k-points may change the gradient by up to a quarter, or by 0.04 × 10²¹ V/m² where it is small.", "The remaining notes are on the crystal's structure and ground state.", "The crystal's relaxation began in space group P-3m1 with 9 atoms in the primitive cell, and didn't keep that symmetry.", "Against the structure on which the magnetic orders were first compared, the lowest one's relaxation strains the crystal by up to 5.9% and shifts atoms by up to 0.12 Å."]}, "run_times": {"this_property": ["r²SCAN single point with electric field gradients, 2 runs (18 atoms, spin-polarised): 55 s (360 k-points) and 2.8 min (672 k-points) on 16 vCPUs (AMD EPYC)."]}}